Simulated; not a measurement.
{"formula": "Cs3RbZn2F9", "space_group": "P-3m1", "property": "plasma frequency and Fermi velocity", "method": {"name": "r²SCAN", "program": "The DFT code and BoltzTraP2 26.3.1", "known_error": "In our tests on 28 metals, its plasma frequencies missed the measured ones by 13% in the median and were mostly too high, most of all in the magnets Fe and FeSn, at 1.7 and 2.6 times the measured."}, "notes": ["BoltzTraP2 interpolated the bands from 231 irreducible k-points. The sums over the Fermi surface are at 300 K, without spin–orbit coupling. The plasma frequency is Drude's, unscreened. All electrons are taken to have one mean free path λ, which isn't calculated. Correlations that make electrons heavier are left out.", "These are the figures of the magnetic order that is given, and can change much with that order.", "The remaining notes are on the crystal's structure and ground state.", "Without a U, r²SCAN can turn an insulating oxide or halide with moments into a metal.", "r²SCAN can give a metal moments that are too large, or that the real one lacks, and can choose the wrong order."], "caution": "The crystal's structure or ground state is in some doubt; see the notes after the results.", "structure": {"cell": {"a": 6.213, "c": 7.902}, "sites": [["Cs", "1a", 0, 0, 0], ["Cs", "2d", "1/3", "2/3", 0.3331], ["Rb", "1b", 0, 0, 0.5], ["Zn", "2d", "1/3", "2/3", 0.8577], ["F", "3e", 0.5, 0, 0], ["F", "6i", 0.187, 0.813, 0.7151]], "relaxed_in": "r²SCAN", "starting_structure": "a calculated one from the Alexandria database"}, "values": {"plasma_frequency_eV": 0.67, "rms_fermi_velocity_1e5_m_per_s": 1.02, "resistivity_times_mean_free_path_1e-16_ohm_m2": 123, "lowest_plasma_frequency_eV": 0.59, "highest_plasma_frequency_eV": 0.7, "resistivity_times_mean_free_path_along_best_axis_1e-16_ohm_m2": 116, "resistivity_times_mean_free_path_along_worst_axis_1e-16_ohm_m2": 139, "spin_polarisation_of_current_percent": -100}, "ground_state": {"method": "r²SCAN", "program": "dft", "energy_above_hull_meV_per_atom": 27, "magnetic_order": "ferromagnetic", "kind_of_order_is_decided_in_this_method": false}, "notes_on_the_results": {"notes": ["The plasma frequency is 0.70 eV in the ab plane and 0.59 along c, with a root mean square of 0.67.", "The resistivity times λ is 116 × 10⁻¹⁶ Ω m² in the ab plane and 139 along c, with a harmonic mean of 123.", "The mean plasma frequency is 0.00 eV for the majority spin and 0.67 eV for the minority spin, which add in squares. In these sums the two spins have 0.00 and 0.29 states per eV and atom. With one relaxation time, the current's spin polarisation is 100%, in favour of the minority spin.", "The remaining notes are on the crystal's structure and ground state.", "The magnetic order is undecided, since a rougher run with opposed spins, which are slight within the atomic spheres, ended near or below parallel spins and wasn't followed up.", "The ground state's Fermi level lies about 0.2 eV below a gap of about 5.7 eV, with 1 hole between them for every 15 atoms."]}, "run_times": {"this_property": ["r²SCAN single point with band energies, 5 runs (15 atoms, 448 k-points, spin-polarised): from 26 s (bands at 231 k-points) to 70 s (bands at 320 k-points) on 16 vCPUs (Intel Xeon), summing to 3.4 min.", "BoltzTraP2, band interpolation and Boltzmann transport, 3 runs (15 atoms, 6 bands): from 3 s (231 irreducible k-points) to 4 s (101 irreducible k-points) on 4 vCPUs (Intel Xeon), summing to 11 s.", "Together these used 55 vCPU-minutes."]}}